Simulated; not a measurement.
{"formula": "CeRuSi2", "space_group": "P2_1/m", "property": "a calculation that gave no result", "of": {"calculation": "the vibrations' shifts with pressure"}, "method": {"name": "the vibrations' shifts with pressure, for the crystal as relaxed in r²SCAN", "program": "dft"}, "notes": ["The remaining notes are on the crystal's structure and ground state.", "r²SCAN leaves the 4f electron of trivalent Ce at the Fermi level, which can make an insulator a metal. A partly filled 4f shell has several states in r²SCAN, and a calculation can end in one that is up to 0.1 eV per atom above the lowest.", "r²SCAN can give a metal moments that are too large, or that the real one lacks, and can choose the wrong order."], "structure": {"cell": {"a": 4.459, "b": 4.106, "c": 8.271, "beta": 102.77}, "sites": [["Ce", "2e", 0.0929, 0.25, 0.2021], ["Ru", "2e", 0.385, 0.25, 0.6126], ["Si", "2e", 0.4632, 0.25, 0.9086], ["Si", "2e", 0.8327, 0.25, 0.506]], "relaxed_in": "r²SCAN", "starting_structure": "a calculated one from the Materials Project"}, "ground_state": {"method": "r²SCAN", "program": "dft", "energy_above_hull_meV_per_atom": 0, "magnetic_order": "antiferromagnetic"}, "notes_on_the_results": {"notes": ["No shifts with pressure are given, since the energy jumps in a strained cell, as it does where the electrons end in another state."]}, "run_times": {"this_calculation": ["r²SCAN relaxation in a fixed cell, 9 runs (16 atoms, 300 k-points, spin-polarised): from 3.0 min (3 steps) to 4.9 min (5 steps) on 16 vCPUs (AMD EPYC), summing to 39 min."]}}